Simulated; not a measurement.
{"material": "amorphous SiO₂/largely crystalline HfO₂ with an oxide layer of 75% Gd and 25% In", "family": "dipole layers between amorphous silica and largely crystalline hafnia", "design": {"dopant": "Gd", "codopant": "In", "share": 25}, "added_cations_1e14_per_cm2": {"Gd": 5.44, "In": 1.81}, "method": "Learned potentials made this structure. NEP89 quenched the two films, and PET-MAD relaxed them, and then, with every mass set to 25 u, melted the middle of the stack at 5000 K, held it at 3200 K for 4.5 ps, cooled it to 1400 K in 9 ps and then to 100 K, and relaxed it. r²SCAN in VASP at 420 eV (PAW, Γ point, dipole correction) then relaxed it for up to 12 steps, towards 0.12 eV/Å. Atoms tagged 0 stayed where the potentials put them, and those tagged 2 moved as one body. A threshold shift is the vacuum step of a blank, which is the same stack with a layer of HfO₂, less this stack's. The learned potential is poor for open 4f shells, so it melted Y in place of Gd, and only the DFT relaxation tells the two apart. There Gd is trivalent, with its 4f electrons held in the core, so their levels are left out of the gap. Our DFT code has no PAW file of Eu, Gd or Yb with 4f in the core, so VASP calculated these cells. The undoped ones are our DFT code's.", "check_against_measurements": "This method missed its check: for six elements, differences between mean shifts were 0.32 V off, where 0.25 was allowed and predicting no change gives 0.44. That supports a large change's direction, and not its size. The other quantities are unchecked. Measured with Gd alone, in other stacks: about −0.35 V from a cap of unknown dose, though +0.11 V without the gate's silicon overlayer (Caraveo-Frescas et al., Applied Physics Letters, 2012). No measured shift was compared for In.", "limits": "There is no silicon channel, gate metal or fixed charge, and the layer was put at the interface by hand. The potentials have no explicit long-range electrostatics. PET-MAD's energies favour large dipoles more than r²SCAN's do, so it probably exaggerates differences between layers. The slab's free faces can set its gap. The melt's height is fixed by an assumed volume for each oxide, which the added thickness mostly repeats.", "note": "This is one small glass. Its step scatters from glass to glass by 0.6 to 1.2 V, depending on the layer, so only the mean of many is a prediction. A state's shares are of its weight inside VASP's PAW spheres, and another division would give other shares.", "zero_of_the_shifts": "The blank only adds HfO₂ to HfO₂, which should shift nothing, yet its vacuum step lies 0.26 ± 0.05 V from that of the stack with no layer, for an unknown cause. So the zero of these shifts is unsure by about that much, and those from the blank were mostly more negative than the measured ones.", "threshold_shift_of_all_cells_V": {"mean": -0.324, "standard_error": 0.075, "cells": 127, "mean_from_the_stack_with_no_layer": -0.064}, "r2SCAN": {"vacuum_step_hafnia_less_silica_eV": -0.537, "slab_gap_eV": 4.154, "highest_filled_state_shares": {"O": 0.95, "Si": 0.0, "Hf": 0.05, "Gd": 0.0, "In": 0.0}, "lowest_empty_state_shares": {"O": 0.28, "Si": 0.0, "Hf": 0.35, "Gd": 0.05, "In": 0.31}, "threshold_shift_V": -0.608, "largest_force_left_eV_per_angstrom": 2.11, "dopants": {"Gd": {"effective_coordination_number": 4.82, "oxygen_bond_angstrom": 2.267, "share_of_its_oxygens_on_Si": 0.65, "share_of_its_oxygens_on_Hf": 0.43}, "In": {"effective_coordination_number": 5.49, "oxygen_bond_angstrom": 2.164, "share_of_its_oxygens_on_Si": 0.1, "share_of_its_oxygens_on_Hf": 0.9}}, "Si_O_Si_bridges": 40, "oxygens_on_one_Si": 17, "O_O_bonds": 0}, "structure_from_the_learned_potentials": {"cell_angstrom": [10.5, 10.5, 29.0], "elements": "O O O O O O O O O Si O O Si Si O Si Si Si O O O O O O O Si O O O O O Si O O O O O O O O O O Si Si Si O Si O O O Si O O O Si Si O O Si Si Si O Si O Si Si O O Si O Si Si O Hf O O Hf Hf Hf O O Hf Hf O O O O Hf O O O O Hf Hf Hf Hf Hf O O O O Hf Hf O O O Hf O Hf O O O Hf Hf O O Hf O O Hf O Hf O O O Hf Hf O O O O O O Hf O O O O O O O O O O O O O Gd O Gd In O O Gd O O O O Gd O In Gd Gd O", "tags": "01101110110101000101001000100111001000011100110111111101000100000100111121112212122111121122111111222112222212221121222222121221111122122212111111111111111111111111", "positions_angstrom": [[2.528, 2.356, 7.734], [2.855, 7.981, 11.126], [9.359, 0.358, 10.496], [9.384, 2.866, 5.461], [5.775, 5.403, 15.536], [0.397, 3.726, 16.331], [0.36, 8.999, 16.072], [5.701, 1.542, 8.119], [3.835, 0.745, 15.736], [1.792, 7.875, 9.954], [9.777, 0.232, 5.731], [0.77, 6.684, 10.436], [1.121, 2.605, 8.508], [0.31, 10.141, 14.914], [4.651, 5.591, 5.192], [5.046, 5.304, 8.346], [5.757, 1.38, 6.507], [9.814, 9.511, 9.722], [10.267, 6.33, 7.547], [7.211, 8.975, 12.988], [6.161, 8.542, 7.849], [0.676, 4.146, 8.352], [4.86, 9.801, 12.051], [8.3, 8.687, 6.18], [2.06, 7.514, 8.332], [2.782, 2.344, 6.116], [4.862, 1.663, 10.477], [6.246, 7.569, 5.406], [6.214, 5.723, 7.314], [9.083, 8.127, 10.186], [0.92, 9.322, 10.008], [9.682, 6.719, 10.696], [2.756, 3.814, 5.428], [6.211, 10.37, 6.032], [7.443, 2.388, 9.851], [10.495, 1.789, 7.667], [9.468, 9.701, 8.185], [2.093, 6.323, 6.022], [4.251, 1.66, 5.894], [4.629, 9.59, 9.501], [1.065, 2.289, 10.113], [6.234, 7.957, 10.691], [6.706, 8.83, 6.352], [8.045, 3.649, 6.048], [5.215, 0.076, 10.669], [4.319, 3.167, 14.786], [3.29, 5.213, 6.01], [5.088, 7.476, 13.178], [0.524, 2.251, 12.978], [4.729, 6.704, 9.116], [4.294, 4.765, 15.226], [5.46, 4.035, 9.271], [6.848, 0.07, 10.699], [9.352, 6.489, 12.235], [1.117, 7.121, 7.061], [7.99, 1.193, 10.87], [1.428, 1.684, 5.467], [7.371, 4.934, 5.22], [9.78, 4.975, 8.313], [4.441, 1.53, 14.416], [6.162, 5.963, 5.709], [6.855, 2.518, 6.071], [9.676, 9.382, 6.615], [8.59, 4.231, 7.488], [10.389, 1.69, 6.035], [5.444, 8.165, 9.268], [3.717, 4.89, 7.54], [0.492, 8.458, 6.37], [5.872, 8.456, 12.216], [9.221, 5.347, 9.839], [5.858, 2.475, 9.42], [9.762, 6.081, 13.8], [3.578, 9.039, 23.808], [3.695, 4.27, 18.625], [5.085, 2.819, 17.986], [7.732, 7.29, 17.65], [1.83, 2.639, 23.378], [1.83, 7.888, 23.376], [7.297, 10.193, 14.482], [7.081, 6.598, 23.745], [3.628, 5.764, 20.073], [3.579, 5.224, 22.278], [5.33, 7.887, 23.377], [0.239, 0.158, 20.094], [8.74, 10.298, 18.163], [8.362, 2.012, 12.188], [7.142, 7.984, 19.946], [0.083, 10.474, 22.277], [1.668, 5.594, 18.132], [8.574, 6.643, 14.781], [0.077, 3.789, 23.802], [5.328, 9.354, 21.989], [1.988, 1.472, 19.692], [5.281, 1.461, 19.582], [5.516, 6.692, 19.665], [7.008, 6.978, 15.86], [6.982, 3.767, 17.811], [5.378, 0.095, 18.038], [0.08, 6.6, 23.744], [3.581, 1.349, 23.751], [1.83, 4.103, 21.986], [6.914, 9.247, 18.386], [3.668, 9.506, 17.278], [8.832, 9.358, 21.985], [1.832, 1.376, 21.796], [8.833, 6.629, 21.79], [8.83, 2.637, 23.371], [0.08, 9.041, 23.802], [8.834, 1.174, 19.668], [7.077, 3.787, 23.798], [5.326, 1.375, 21.79], [7.081, 1.348, 23.741], [8.707, 6.538, 19.559], [0.151, 4.194, 18.282], [5.33, 6.626, 21.793], [5.493, 5.292, 18.227], [5.328, 2.638, 23.372], [8.829, 4.106, 21.983], [8.835, 1.378, 21.789], [0.079, 5.223, 22.276], [1.832, 6.625, 21.793], [7.08, 10.471, 22.276], [2.232, 8.292, 18.18], [3.58, 3.79, 23.804], [3.32, 5.771, 14.403], [7.079, 5.223, 22.276], [3.58, 10.472, 22.282], [10.464, 5.383, 20.136], [8.743, 4.932, 18.153], [10.214, 7.867, 19.242], [3.3, 8.336, 15.679], [3.588, 0.238, 20.138], [1.832, 9.352, 21.984], [8.831, 7.89, 23.373], [6.981, 0.12, 20.122], [3.579, 6.598, 23.748], [0.08, 1.348, 23.748], [5.327, 4.104, 21.982], [2.012, 3.043, 18.343], [7.08, 9.039, 23.802], [7.066, 5.416, 20.204], [9.635, 4.459, 13.647], [10.264, 2.509, 19.272], [6.721, 8.997, 15.951], [2.131, 0.435, 17.881], [3.451, 1.347, 13.169], [0.72, 6.629, 14.246], [2.301, 2.29, 16.327], [5.041, 8.127, 18.256], [2.96, 7.752, 13.372], [0.325, 9.51, 18.112], [5.997, 1.115, 14.211], [7.287, 2.494, 19.309], [1.731, 0.846, 12.076], [3.366, 4.608, 16.579], [9.212, 0.113, 14.583], [3.69, 2.779, 20.072], [7.856, 2.922, 16.31], [1.951, 6.657, 16.195], [1.173, 9.739, 13.578], [1.594, 6.956, 19.713], [9.596, 2.634, 14.977], [9.97, 3.407, 11.677], [0.724, 1.102, 15.526]]}, "structure_after_r2SCAN": {"cell_angstrom": [10.5, 10.5, 29.0], "elements": "O O O O O O O O O Si O O Si Si O Si Si Si O O O O O O O Si O O O O O Si O O O O O O O O O O Si Si Si O Si O O O Si O O O Si Si O O Si Si Si O Si O Si Si O O Si O Si Si O Hf O O Hf Hf Hf O O Hf Hf O O O O Hf O O O O Hf Hf Hf Hf Hf O O O O Hf Hf O O O Hf O Hf O O O Hf Hf O O Hf O O Hf O Hf O O O Hf Hf O O O O O O Hf O O O O O O O O O O O O O Gd O Gd In O O Gd O O O O Gd O In Gd Gd O", "tags": "01101110110101000101001000100111001000011100110111111101000100000100111121112212122111121122111111222112222212221121222222121221111122122212111111111111111111111111", "positions_angstrom": [[2.528, 2.356, 7.734], [2.967, 7.939, 11.006], [9.29, 0.225, 10.552], [9.384, 2.866, 5.461], [5.857, 4.89, 15.076], [0.524, 3.545, 15.924], [0.425, 8.706, 15.708], [5.701, 1.542, 8.119], [3.796, 0.5, 15.094], [1.804, 7.823, 9.946], [9.777, 0.232, 5.731], [0.815, 6.605, 10.428], [1.121, 2.605, 8.508], [0.319, 9.915, 14.638], [4.651, 5.591, 5.192], [5.046, 5.304, 8.346], [5.757, 1.38, 6.507], [9.811, 9.454, 9.717], [10.267, 6.33, 7.547], [7.714, 8.596, 12.895], [6.161, 8.542, 7.849], [0.676, 4.146, 8.352], [5.173, 9.184, 12.338], [8.3, 8.687, 6.18], [2.06, 7.514, 8.332], [2.782, 2.344, 6.116], [4.953, 1.676, 10.502], [6.246, 7.569, 5.406], [6.214, 5.723, 7.314], [9.129, 8.035, 10.116], [0.921, 9.274, 10.031], [9.715, 6.643, 10.666], [2.756, 3.814, 5.428], [6.211, 10.37, 6.032], [7.485, 2.264, 9.861], [10.495, 1.789, 7.667], [9.468, 9.701, 8.185], [2.093, 6.323, 6.022], [4.251, 1.66, 5.894], [4.881, 9.611, 9.868], [1.145, 2.192, 10.067], [6.526, 7.75, 10.611], [6.706, 8.83, 6.352], [8.045, 3.649, 6.048], [5.16, 0.103, 11.216], [4.195, 2.867, 13.988], [3.29, 5.213, 6.01], [5.741, 6.998, 13.32], [0.995, 2.141, 12.905], [4.785, 6.722, 9.141], [4.355, 4.387, 14.698], [5.517, 4.017, 9.245], [6.81, 0.244, 11.375], [9.398, 6.378, 12.179], [1.117, 7.121, 7.061], [8.057, 1.237, 11.003], [1.428, 1.684, 5.467], [7.371, 4.934, 5.22], [9.78, 4.975, 8.313], [4.549, 1.245, 13.877], [6.162, 5.963, 5.709], [6.855, 2.518, 6.071], [9.676, 9.382, 6.615], [8.59, 4.231, 7.488], [10.389, 1.69, 6.035], [5.547, 8.184, 9.336], [3.717, 4.89, 7.54], [0.492, 8.458, 6.37], [6.371, 8.019, 12.225], [9.224, 5.303, 9.82], [5.896, 2.431, 9.437], [9.808, 5.939, 13.726], [3.706, 8.677, 23.357], [3.78, 3.931, 18.181], [5.24, 2.538, 17.616], [7.531, 6.853, 17.216], [1.957, 2.276, 22.927], [1.958, 7.525, 22.924], [7.375, 9.958, 14.248], [7.209, 6.236, 23.293], [3.762, 5.374, 19.674], [3.706, 4.861, 21.826], [5.457, 7.524, 22.925], [0.327, -0.19, 19.651], [8.797, 9.97, 17.721], [8.739, 2.136, 12.158], [7.293, 7.628, 19.52], [0.211, 10.112, 21.826], [1.871, 5.216, 17.757], [8.589, 6.443, 14.658], [0.205, 3.427, 23.35], [5.456, 8.992, 21.537], [2.112, 1.14, 19.252], [5.406, 1.149, 19.152], [5.627, 6.362, 19.241], [6.86, 6.71, 15.364], [7.066, 3.578, 17.581], [5.47, -0.182, 17.589], [0.208, 6.238, 23.293], [3.708, 0.987, 23.299], [1.958, 3.741, 21.535], [6.981, 8.911, 17.965], [3.761, 9.204, 17.068], [8.959, 8.996, 21.533], [1.959, 1.014, 21.345], [8.96, 6.266, 21.339], [8.957, 2.274, 22.92], [0.208, 8.679, 23.351], [8.919, 0.855, 19.222], [7.204, 3.425, 23.346], [5.454, 1.013, 21.339], [7.208, 0.986, 23.29], [8.797, 6.211, 19.137], [0.293, 3.876, 17.89], [5.457, 6.264, 21.341], [5.486, 5.026, 17.767], [5.455, 2.275, 22.92], [8.956, 3.744, 21.532], [8.963, 1.016, 21.337], [0.207, 4.86, 21.825], [1.96, 6.263, 21.341], [7.207, 10.109, 21.824], [2.31, 7.958, 17.804], [3.707, 3.428, 23.352], [3.456, 5.533, 13.951], [7.206, 4.861, 21.824], [3.707, 10.11, 21.83], [10.602, 5.047, 19.711], [8.912, 4.651, 17.775], [10.294, 7.48, 18.74], [3.559, 8.059, 15.416], [3.711, -0.127, 19.665], [1.96, 8.989, 21.533], [8.958, 7.528, 22.921], [7.083, -0.228, 19.682], [3.707, 6.236, 23.296], [0.208, 0.986, 23.296], [5.455, 3.742, 21.53], [2.102, 2.698, 17.901], [7.208, 8.677, 23.35], [7.164, 5.014, 19.711], [9.71, 4.332, 13.61], [10.372, 2.174, 18.851], [6.808, 8.76, 15.693], [2.272, 0.105, 17.473], [3.98, 0.639, 12.341], [0.783, 6.417, 14.104], [2.329, 2.045, 15.825], [5.048, 7.89, 18.056], [3.517, 7.64, 13.174], [0.395, 9.194, 17.725], [6.133, 0.914, 13.929], [7.392, 2.188, 18.983], [1.753, 0.569, 11.74], [3.476, 4.196, 16.068], [9.236, -0.092, 14.282], [3.777, 2.424, 19.629], [7.96, 2.663, 16.134], [2.144, 6.34, 15.846], [1.218, 9.634, 13.306], [1.7, 6.612, 19.304], [9.563, 2.392, 14.736], [10.427, 3.485, 11.706], [0.633, 0.823, 15.397]]}, "run_times": ["melt and quench of 2 cells with the learned potential PET-MAD, 64 runs (164 atoms): 2,525 to 8,018 s each on 4 vCPUs (AMD EPYC, Intel Xeon).", "r²SCAN relaxation in VASP, 128 runs (164 atoms): 1,011 to 12,956 s each on 16 vCPUs (AMD EPYC, Intel Xeon).", "HSE06 single point in VASP, 4 runs (164 atoms): 1,352 to 2,880 s each on 16 vCPUs (AMD EPYC)."]}